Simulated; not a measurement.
{"formula": "Cd5OS4", "space_group": "I-4m2", "property": "point defect", "of": {"defect": "interstitial S"}, "method": {"name": "r²SCAN supercell at one k-point, searched from several starting structures in PBEsol, relaxed in VASP, given its energies by single points in our DFT code, corrected for its size, and set against HSE06's band edges", "program": "VASP 6.6.1 for the supercells' structures, with our DFT code for their energies, our DFT code for the band edges and the permittivity, and pydefect 0.10.1 for the correction", "known_error": "This sort of defect wasn't checked systematically, but donors' levels deeper than 0.1 eV were 0.4 eV from measured ones on average, and anion vacancies' 0.6 eV; formation energies were 0.5 eV off for Schottky and Frenkel pairs, nearly all in halides, and a like calculation of neutral oxygen vacancies was 0.8 eV off. All those tests but the oxygen vacancies' had VASP's energies for the supercells, and not our DFT code's. The cells weren't relaxed again in our DFT code, which would usually change the energies only slightly. A capture's relaxation and emission peak are more sensitive to that."}, "notes": ["Charges from +4 to −2 were calculated, in a supercell of 90 atoms whose images lie 12.3 Å apart. There, at one mean-value k-point, away from Γ, VASP relaxed 35 defect structures with PBEsol, and then, with r²SCAN, the best at each charge that the defect held. A relaxation stops, often at its first step in the second functional, once it is predicted to gain under 4 meV more in the first or 8 meV in the second, and that gain is counted. One that runs out of steps may have up to 50 meV left. The size correction (after Kumagai and Oba) uses a static permittivity of 9.7 to 10.2 by axis.", "O₂ is taken as no richer than at 1000 K and 1 bar, and all else is at 0 K.", "The remaining notes are on the crystal's structure and ground state.", "The gap of an oxide of Zn, Cd, In or tetravalent Sn in r²SCAN is often half the real one."], "caution": "Some of these results are doubtful; see the notes after them.", "values": {"host_band_gap_eV": 1.74, "stable_charges": [2, 1, 0], "transition_levels": [{"charges": "+2/+1", "above_valence_band_eV": 0.37, "below_conduction_band_eV": 1.37}, {"charges": "+1/0", "above_valence_band_eV": 1.0, "below_conduction_band_eV": 0.74}], "formation_energy_with_fermi_level_at_valence_band_top_eV": {"+4": 0.81, "+3": 0.43, "+2": 0.28, "+1": 0.65, "0": 1.66}, "formation_energy_with_fermi_level_in_mid_gap_eV": 1.52, "growth_for_these_energies": {"favours_the_defect": "most", "chemical_potentials_from_elements_at_0_K_eV": {"S": -1.0}, "in_equilibrium_with": ["the phases into which the crystal would decompose, in its place", "solid CdO from the Materials Project", "solid CdS from the Materials Project", "solid Cd₃O₂(SO₄) from OQMD"]}, "opposite_growth": {"chemical_potentials_from_elements_at_0_K_eV": {"S": -1.62}, "in_equilibrium_with": ["the phases into which the crystal would decompose, in its place", "elemental Cd", "solid CdS from the Materials Project"], "adds_to_formation_energy_eV": 0.61}, "unpaired_electrons": {"+2": 0, "+1": 1, "0": 0}, "capture_of_a_carrier": {"charge_before": 0, "captures": "hole", "zero_phonon_line_eV": 1.0, "relaxation_energy_eV": null, "mean_phonon_energy_meV": null, "huang_rhys_factor": null, "classical_barrier_to_nonradiative_capture_eV": null, "emission_peak_if_radiative_eV": null, "emission_width_at_300_K_eV": null}}, "structure": {"cell": {"a": 4.093, "c": 27.639}, "sites": [["Cd", "2a", 0, 0, 0], ["Cd", "4e", 0, 0, 0.2165], ["Cd", "4e", 0, 0, 0.3913], ["O", "2c", 0, 0.5, 0.25], ["S", "4f", 0, 0.5, 0.0543], ["S", "4f", 0, 0.5, 0.6627]], "relaxed_in": "r²SCAN", "starting_structure": "a calculated one, made by putting other elements into a structure from the Materials Project or the Crystallography Open Database and relaxing it with the learned potential PET-OMat"}, "ground_state": {"method": "r²SCAN", "program": "our DFT code", "energy_above_hull_meV_per_atom": 48, "magnetic_order": "none"}, "notes_on_the_results": {"notes": ["Aligned by the mean electrostatic potential, HSE06's valence-band top lies 0.40 eV below r²SCAN's, and its conduction-band bottom 0.18 eV above r²SCAN's, whose gap is 1.16 eV with the supercell's settings. Unless it is said below, a deep level stays put while those edges move, so its depth changes by that edge's shift.", "The formation energies and levels are from single points in our DFT code with r²SCAN, at the same k-point, on the structures that VASP relaxed: the perfect cell's and the defect's at charges of +4, +3, +2, +1, 0 and −2. The elements' energies are our DFT code's too, as the chemical potentials are. The structures, the spins, the orbitals that decide which states count and the relaxation that follows a capture are VASP's. So are r²SCAN's own gap and band edges above.", "At a charge of 0, it has 1 O at 1.67 Å, and one O atom has moved 1.0 Å away from it. At a charge of +1, with one unpaired electron and 82% of the atoms' spin on one S and one O, it has 1 O at 1.58 Å, and one O atom has moved 0.9 Å away from it. At a charge of +2, it has 1 O at 1.58 Å and 1 S at 2.11 Å, and one S atom has moved 0.9 Å towards it.", "At a charge of +4 it or the atoms near it can rearrange, but the best such structure that was found misses being stable by 0.53 eV where it comes nearest: it has 1 O at 1.50 Å and 2 S at 2.12 Å, and 2 Cd atoms have moved 0.9 to 1.0 Å away from it.", "These energies put the crystal 48 meV per atom above its competing phases of other formulas, so it is taken as level with them, which narrows the chemical potentials' range or fixes them. From its element at 0 K, whatever else that would form, it costs 1.01 eV less.", "At a charge of 0 the defect can capture a hole from the valence-band top, which frees 1.00 eV. The energy that the atoms then give to phonons is uncertain, since before they move the captured carrier may lie partly in a band, so it isn't given, and nor is what follows from it. Any error in HSE06's gap passes into these energies.", "With the Fermi level at the valence-band top, the formation energy is 7.62 eV at a charge of −2. By these runs that charge is never stable, and in a larger cell the defect may not keep it.", "At a charge of +3, where it isn't stable, the last carriers may be the band's own, which only so small a cell holds near the defect. The size correction reaches 2.7 eV, so the energy at a charge of +4 and +3 is less sure. The level (+2/+1) lies inside r²SCAN's own valence band, and would leave the gap if it moved with that edge to HSE06's. Each charge's spin was chosen at a k-point that splits degenerate levels, and in PBEsol unless another came close there, so a higher one may be the true one. Only its likeliest places were calculated, so a lower one may have been missed. Only the nearest neighbours are listed, so longer bonds may be left out."]}, "run_times": {"this_property": ["Our DFT code, r²SCAN single point (10 atoms, 49 k-points): 9 s on 4 vCPUs (AMD EPYC).", "Our DFT code, HSE06 single point with band energies (10 atoms, 81 k-points, bands at 1 k-point): 65 s on 16 vCPUs (AMD EPYC).", "Our DFT code, r²SCAN single point with band energies (10 atoms, 147 k-points, bands at 4 k-points): 14 s on 4 vCPUs (AMD EPYC).", "Our DFT code, r²SCAN DFPT Γ-point phonons, permittivity and Born charges with their ground state (10 atoms, 128 k-points, further k-points of its own for the field's response): 92 s on 16 vCPUs (AMD EPYC).", "pydefect, finite-size charge corrections, 34 runs: 2 to 5 s each on 4 vCPUs (AMD EPYC), summing to 92 s.", "Our DFT code, r²SCAN single point, 7 runs (1 k-point): from 80 s (91 atoms, charged cell) to 3.6 min (91 atoms, spin-polarised, charged cell) on 4 vCPUs (Intel Xeon), summing to 17 min.", "Its runs, timed or not, include those on the perfect crystal, and any on an element, but not those behind its hull of competing phases."]}}